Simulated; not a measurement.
{"formula": "KSrVSe4", "space_group": "P2_1/m", "property": "refractive index and optical absorption", "method": {"name": "r²SCAN+rVV10 by independent particles, moved to HSE06's gap, without excitons, local fields, phonons or spin–orbit coupling", "program": "dft", "known_error": "In our tests on 54 crystals with direct gaps over 1.2 eV, it missed the refractive index measured below the gap by 3% on average, while Abbe numbers were about a quarter too high, and absorption near the edge was often only half the measured."}, "notes": ["The onsets share the error of HSE06's gap. We have no test on such crystals, and in our tests on other compounds of early transition metals HSE06 was usually wider than the measured gap, mostly an edge of absorption, by 0.4 to 1.0 eV.", "The remaining notes are on the crystal's structure and ground state.", "The gap in r²SCAN+rVV10 is typically 20 to 30% too narrow, by our tests."], "caution": "Some of these results are doubtful; see the notes after them.", "values": {"refractive_index_at_long_wavelengths": 2.51, "electronic_permittivity": 6.31, "refractive_index_at_589_nm": 3.18, "refractive_index_at_589_nm_by_polarisation": {"at 45° from c": 2.86, "at 27° from a": 3.17, "along b": 3.47}, "birefringence_at_long_wavelengths": 0.141, "birefringence_at_589_nm": 0.613, "abbe_number": null, "onset_of_direct_absorption_at_1_per_μm_eV": 2.13, "onset_above_band_gap_eV": 0.32, "onset_of_direct_absorption_at_10_per_μm_eV": 2.24, "direct_absorption_at_589_nm_per_μm": 0.41, "efficiency_of_an_ideal_solar_cell_0.5_μm_thick_by_direct_absorption_percent": 17.1}, "structure": {"cell": {"a": 6.889, "b": 6.906, "c": 8.99, "beta": 108.12}, "sites": [["K", "2e", 0.2134, 0.25, 0.4257], ["Sr", "2e", 0.2711, 0.25, 0.9545], ["V", "2e", 0.7001, 0.25, 0.802], ["Se", "2e", 0.8788, 0.25, 0.0614], ["Se", "2e", 0.9037, 0.25, 0.6469], ["Se", "4f", 0.4851, 0.5077, 0.7489]], "relaxed_in": "r²SCAN+rVV10", "starting_structure": "a calculated one from the Alexandria database"}, "ground_state": {"method": "r²SCAN+rVV10", "program": "dft", "energy_above_hull_meV_per_atom": 0, "magnetic_order": "none"}, "notes_on_the_results": {"notes": ["Every transition is moved up by 0.64 eV, which makes the least direct gap 1.85 eV, as in HSE06. The band gap in HSE06 is 1.81 eV, and without phonons nothing is absorbed between the two.", "The transition across r²SCAN+rVV10's least direct gap, at Γ, is forbidden or nearly so: its Kane energy 2|p|²/m is under 0.01 eV. The first transition at that point whose mean Kane energy is 1 eV or more lies 1.76 eV higher.", "Some polarisation reaches 1 per μm at 2.12 eV, and at 2.22 eV all of them do, a spread of 0.10 eV. The first polarisation lies along b and the last at 54° from a, 90° apart.", "Up to 9 eV, the mean ε₂, smoothed by 0.1 eV, has peaks of 5.8 at 2.8 eV, 7.6 at 3.9 eV and 5.8 at 4.8 eV.", "Light of 589 nm lies above the direct gap, so the index there is the real part of a complex one, which we haven't tested and which can change fast with the wavelength. The mean index rises by 0.3099 from 656 to 486 nm, for an Abbe number of 7.1, which doesn't count, since the crystal absorbs at or near those wavelengths.", "Sunlight (AM1.5G) offers 19.4 mA/cm² above the band gap of 1.81 eV, of which a film 500 nm thick on a mirror, with no reflection at its front, absorbs 12.4. With only the radiative loss of a perfect absorber with that gap, a film's efficiency would be 17.1%."]}, "run_times": {"this_property": ["HSE06 single point with band energies (14 atoms, 36 k-points, bands at 8 k-points): 53 s on 16 vCPUs (Intel Xeon).", "r²SCAN+rVV10 single point with independent-particle optics (14 atoms, 48 k-points, 24-point k-mesh for the optics, 188 bands, k·p interpolation between the k-points): 3.5 min on 4 vCPUs (Intel Xeon).", "r²SCAN+rVV10 single point with independent-particle optics (14 atoms, 48 k-points, 1 k-point for the optics, 43 empty bands): 69 s on 4 vCPUs (Intel Xeon).", "Together these used 33 vCPU-minutes."]}}